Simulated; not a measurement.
{"formula": "ZnInSb", "space_group": "Pnma", "property": "orbital make-up of the electronic states", "method": {"name": "r²SCAN+rVV10, with Löwdin's projections of the states", "program": "our DFT code", "known_error": "In our tests on 61 crystals, our DFT code and VASP agreed within 0.05 eV on a centre and 1 point on a share nine times in ten, but another choice of orbitals often changes a share by 10 to 60% of itself, and typically moves a centre by 0.1 eV, or by 0.3 for an early metal's d and 0.7 for a metal's p."}, "notes": ["Our DFT code projects the states on free atoms' orbitals, made orthogonal by Löwdin's method, and our own script averages over energy, so counts and shares are approximate.", "A shell's centre is the mean energy of the middle 80% of its filled states, over all its element's atoms, and its marks are the means around their 10% and 90% points. Its count includes its share of the bonds, so a formally empty shell has one too.", "In our tests against measurement (in arXiv:1505.05245 and arXiv:2007.11150), r²SCAN put the d states of Zn and Cd 1.6 to 3.2 eV too high.", "Energies are from the Fermi level, and states are counted down to −17 eV. A shell may have gaps between its marks, so its centre is a mean and needn't be a level. Weight in a distant band can pull a mark far out, and the centre too.", "Densities of states are of both spins, and are converged to about 5%, except beside narrow peaks and in dips. Those at the Fermi level are averaged over about 0.1 eV, so beside a steep edge they take in its tail.", "The rest of the states lies in shells that aren't named, such as most elements' outer s, or in no orbital, as between the atoms. Most metals' empty p shells aren't projected on, so their neighbours' counts and shares take in part of that weight.", "These states are calculated without spin–orbit coupling, which would split In 5p and Sb 5p."], "structure": {"cell": {"a": 8.863, "b": 4.566, "c": 7.258}, "sites": [["Zn", "4c", 0.1599, 0.25, 0.0851], ["In", "4c", 0.4633, 0.25, 0.8468], ["Sb", "4c", 0.3373, 0.25, 0.3826]], "relaxed_in": "r²SCAN+rVV10", "starting_structure": "a calculated one from the Alexandria database"}, "values": {"filled_shells": {"Zn 3d": {"electrons_per_atom": 10.0, "centre_eV": -7.65, "lower_mark_eV": -7.8, "upper_mark_eV": -7.4}, "In 5s": {"electrons_per_atom": 1.7, "centre_eV": -4.32, "lower_mark_eV": -7.7, "upper_mark_eV": -1.0}, "In 5p": {"electrons_per_atom": 1.6, "centre_eV": null, "lower_mark_eV": null, "upper_mark_eV": -1.2}, "Sb 5s": {"electrons_per_atom": 1.7, "centre_eV": -9.28, "lower_mark_eV": -10.9, "upper_mark_eV": -4.2}, "Sb 5p": {"electrons_per_atom": 4.0, "centre_eV": -2.87, "lower_mark_eV": -6.5, "upper_mark_eV": -0.7}}, "states_at_the_fermi_level_per_eV_per_atom": 0.081, "mean_states_per_eV_per_atom_in_ranges_from_the_fermi_level": {"−1.5 to 0 eV": 0.41, "−0.3 to 0 eV": 0.14, "0 to 0.3 eV": 0.069, "0 to 1.5 eV": 0.37}, "shares_at_the_fermi_level_percent": {"Sb 5p": 41, "In 5p": 30, "In 5s": 11, "Sb 5s": 5, "Zn 3d": 1, "the rest": 13}, "states_at_the_fermi_level_per_eV_per_atom_of_its_element": {"Zn 3d": 0.003, "In 5s": 0.025, "In 5p": 0.072, "Sb 5s": 0.012, "Sb 5p": 0.099}}, "ground_state": {"method": "r²SCAN+rVV10", "program": "our DFT code", "energy_above_hull_meV_per_atom": 134, "magnetic_order": "none"}, "notes_on_the_results": {"notes": ["Part of In 5p lies far down, among the s bands, which pull its lower mark down to −10.2 eV, and can pull its centre too, which comes out at −4.32 eV, so neither is given as a value.", "Within 1.5 eV of the Fermi level the density of states, per eV and atom and averaged over about 0.1 eV, is highest (0.61) at −1.25 eV. Within 1.5 eV of the Fermi level it is lowest (0.059) at +0.05 eV."]}, "run_times": {"this_property": ["Our DFT code, r²SCAN+rVV10 single point with density of states (12 atoms, 160 k-points, 1,080-point k-mesh for the density of states): 29 s on 16 vCPUs (AMD EPYC)."]}}